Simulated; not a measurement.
{"formula": "ZnAl2O4", "space_group": "Fd-3m", "property": "the bulk modulus, at the volume where the RPA's energy is least", "method": {"name": "the RPA on the bulk modulus, starting from the crystal as relaxed in r²SCAN", "program": "VASP 6.6.1; our DFT code", "by_quantity": ["bulk modulus: RPA"], "in_general": "Exact exchange plus correlation in the random-phase approximation (RPA), on r²SCAN's orbitals, at five volumes, without vibrations. The ground state's own method gives the curve's shape. Against measurements listed by Goldzak et al. (2022) and Levämäki et al. (2014), it missed on average by 2% for seven simple insulators, 4% for ten nonmagnetic transition metals and 7% for five soft metals. r²SCAN missed by 3, 8 and 6%. VASP gives the exchange and correlation energies, or our DFT code for a soft metal, and in a check the other repeats them. Our own scripts choose the cells, combine and extrapolate the runs, and fit the curve.", "caveats": ["The correlation of the outer core of aluminium is left out. In our earlier tests, on PBE's orbitals, that left the volume too large by 0.7% in AlP, 1.1% in AlN and 2.5% in AlAs, and the error allows for it.", "The error is judged from the energies' scatter and their changes with the settings, and from the error of the volume, on which a modulus depends steeply. It leaves out the RPA's own error."]}, "notes": ["The correlation of the outer core of aluminium is left out. In our earlier tests, on PBE's orbitals, that left the volume too large by 0.7% in AlP, 1.1% in AlN and 2.5% in AlAs, and the error allows for it.", "The error is judged from the energies' scatter and their changes with the settings, and from the error of the volume, on which a modulus depends steeply. It leaves out the RPA's own error. The calculations went as far as 27 k-points."], "structure": {"origin_choice": 2, "cell": {"a": 8.079}, "sites": [["Zn", "8a", 0.125, 0.125, 0.125], ["Al", "16d", 0.5, 0.5, 0.5], ["O", "32e", 0.2641, 0.2641, 0.2641]], "relaxed_in": "r²SCAN", "starting_structure": "a measured one from the Crystallography Open Database"}, "values": {"bulk_modulus_by_the_RPA_in_GPa": 214}, "notes_on_the_results": {"notes": ["VASP calculated the energy by the RPA, with exact exchange, on r²SCAN's orbitals, at 7.71, 8.52, 9.42, 10.41 and 11.50 Å³ per atom. At each volume, r²SCAN relaxed the atoms.", "Bulk modulus by the RPA: 214 ± 12 GPa, at zero pressure and without vibrations. That is at 9.54 Å³ per atom, where its energy is least.", "From the same cells r²SCAN gives 213 GPa, at its own 9.42 Å³ per atom, and 201 at the RPA's volume. The two methods' own moduli differ by no more than the error, so this doesn't settle which is the larger.", "At those volumes the RPA's energy lies 343, 86, 0, 54 and 191 meV per atom above the lowest of them, and r²SCAN's figures are 288, 67, 0, 58 and 216.", "r²SCAN's curve is scaled and tilted to fit the RPA's energies, which scatter about it by 7.6 meV per atom. The symmetry is kept, so nothing here tests whether the crystal is stable."], "on_the_method": {"uncertainty_of_the_calculation": {"bulk modulus": "11 GPa"}}}, "run_times": {"this_calculation": ["Our DFT code, r²SCAN relaxation in a fixed cell, 3 runs (14 atoms, 7×7×7 k-mesh): from 8 s (4 steps) to 19 s (3 steps) on 4 vCPUs (AMD EPYC), summing to 40 s.", "Our DFT code, r²SCAN relaxation in a fixed cell, 2 runs (14 atoms, 7×7×7 k-mesh, 3 steps): 5 to 13 s each on 16 vCPUs."]}}